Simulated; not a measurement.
{"formula": "TiFe", "space_group": "Pm-3m", "property": "relaxed structure and ground state", "method": {"name": "B3LYP", "program": "dft", "in_general": "The crystal is relaxed with density functional theory in a plane-wave PAW code, using B3LYP, a hybrid functional that was fitted to molecules, with a fifth of exact exchange, with spin. DFT starts from a learned potential's guess (PET-MAD or PET-OMat) where that lies near the starting structure, and from the starting structure too where the guess goes far. A few collinear magnetic orders are tried wherever a moment survives, and the relaxation keeps the starting symmetry unless such an order lowers it. All this is at 0 K, for perfectly ordered crystals, without zero-point energy, spin–orbit coupling, a Hubbard U or long-range dispersion forces. Here r²SCAN relaxes each crystal first and searches its magnetic orders. B3LYP then relaxes it again on a coarser k-mesh, and its energy is corrected to the usual mesh by the change that r²SCAN shows between the two. In HSE06, where we tested it, that leaves an error of about 2 meV per atom in an insulator, and up to 20 in a metal. Where both functionals give a crystal no moments and a gap of over 0.15 eV, and r²SCAN shows that the coarser mesh displaces its structure, that is corrected in the same way."}, "notes": ["B3LYP began from r²SCAN's result, and ran on a coarser k-mesh. Its energy is corrected to the usual mesh by the change that r²SCAN shows between the two, which in a metal leaves it uncertain by 5 to 20 meV per atom."], "values": {"volume_Å3_per_atom": 12.93, "density_g_per_cm3": 6.66, "band_gap_eV": 0.0, "magnetic_order": "none"}, "structure": {"cell": {"a": 2.957}, "sites": [["Ti", "1a", 0, 0, 0], ["Fe", "1b", 0.5, 0.5, 0.5]], "relaxed_in": "B3LYP", "starting_structure": "a measured one from the Crystallography Open Database", "before_relaxation": {"space_group": "Pm-3m", "cell": {"a": 2.976}, "sites": [["Ti", "1a", 0, 0, 0], ["Fe", "1b", 0.5, 0.5, 0.5]]}}, "measured": ["Measured at an unlisted temperature: a = 2.976 Å (Ray et al., Metallurgical Transactions 3, 627, 1972; COD 1522778). The relaxed volume is 1.9% smaller."], "notes_on_the_results": {"notes": ["Relaxed TiFe: space group Pm-3m, 2 atoms in the primitive cell, 12.93 Å³ per atom, 6.66 g/cm³", "Neighbours: Ti has 8 Fe at 2.56 Å and 6 Ti at 2.96 Å. Fe has 8 Ti at 2.56 Å and 6 Fe at 2.96 Å.", "Formation energy: −0.157 eV per atom, from hcp Ti (space group P6_3/mmc) and ferromagnetic bcc Fe (space group Im-3m).", "Magnetism: no moments. No lower state with moments came from a search in r²SCAN, or from a start with high spins in B3LYP.", "r²SCAN had relaxed the crystal to 12.68 Å³ per atom.", "Band gap (B3LYP): none, so it is a metal."]}, "run_times": {"this_calculation": ["r²SCAN single point, 15 runs: from 4 s (2 atoms, 13×13×13 k-mesh) to 38 s (4 atoms, 1,024 k-points, spin-polarised, light settings) on 4 vCPUs (Intel Xeon), summing to 4.1 min.", "r²SCAN relaxation, 5 runs (2 atoms): from 5 s (3,456 k-points, 3 steps) to 91 s (3,456 k-points, spin-polarised, 7 steps) on 4 vCPUs (Intel Xeon), summing to 4.1 min.", "B3LYP single point, 3 runs (2 atoms, 13×13×13 k-mesh): from 77 s to 5.2 min (spin-polarised) on 16 vCPUs, summing to 9.2 min.", "B3LYP relaxation (2 atoms, 13×13×13 k-mesh, 3 steps): 2.6 min on 16 vCPUs (AMD EPYC).", "Together these used 3.7 vCPU-hours."]}}